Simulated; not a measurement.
{"formula": "AgPSe", "space_group": "Pnma", "property": "band gap", "method": {"name": "HSE06, without phonons or spin–orbit coupling", "program": "dft", "known_error": "In our tests HSE06 closed several narrow gaps, of up to 0.3 eV, and an optical one of 0.75 eV. A zero can also be false where the real crystal has a lower symmetry."}, "notes": ["The calculation keeps the crystal's symmetry, so it could miss a gap that needs orbitals or charges to order, or atoms to pair.", "The remaining notes are on the crystal's structure and ground state.", "r²SCAN puts Cu's and Ag's filled d levels too high, so such a compound's gap is typically 0.6 to 1.1 eV too narrow, and can close."], "structure": {"cell": {"a": 12.416, "b": 3.653, "c": 6.034}, "sites": [["Ag", "4c", 0.1395, 0.25, 0.0974], ["P", "4c", 0.003, 0.25, 0.38], ["Se", "4c", 0.3391, 0.25, 0.274]], "relaxed_in": "r²SCAN", "starting_structure": "a calculated one from the Alexandria database"}, "values": {"band_gap_eV": 0.0}, "ground_state": {"method": "r²SCAN", "program": "dft", "energy_above_hull_meV_per_atom": 62, "band_gap_eV": 0.0, "magnetic_order": "none"}, "notes_on_the_results": {"notes": ["The bands touch, cross or nearly do, so any gap is under 0.05 eV.", "The band edges aren't followed once the gap has closed, so how far the bands overlap or have crossed is unknown."]}, "run_times": {"this_property": ["HSE06 single point with band energies (12 atoms, 64 k-points, bands at 9 k-points): 3.9 min on 16 vCPUs (AMD EPYC).", "HSE06 single point (12 atoms, 64 k-points): 77 s on 16 vCPUs (AMD EPYC).", "Together these used 83 vCPU-minutes."]}}